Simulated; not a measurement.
{"material": "amorphous In₅₅Zn₃₉Ga₆ oxide", "family": "amorphous oxide semiconductors", "design": {"base": "In", "second": "Ga", "second_percent": 6, "third": "Zn", "third_percent": 39, "fourth": null, "fourth_percent": 0}, "nominal_atomic_percent": {"Ga": 2.6, "In": 23.86, "O": 56.62, "Zn": 16.92}, "method": "One cell of this glass, which learned potentials quenched from the melt and DFT then relaxed. One cell's values scatter about the glass's. Springs kept the hot anions from pairing. So fast a quench leaves more disorder than a real glass has, and the composition may really crystallise or unmix. VASP then calculated the cells in r²SCAN+rVV10 at one k-point, without spin. A cell counts as relaxed if no force is over 0.15 eV/Å. A learned potential proposes how the ions follow a strain or a field, and directions in which it slides are pinned. That can leave one cell's modulus a fifth too high. The moduli are Voigt's averages, an upper bound. Neighbours are counted within 1.32 times the cation's usual distance to its three nearest anions, and their means are over the cations. The mean bond length averages each kind of bond's median. The formation energy is from the elements' crystals and molecules, whose runs had their own cutoff and k-meshes, with no correction. The electrons' responses are plain r²SCAN's. ε∞ is from our DFT code, by perturbation theory on a 3×3×3 mesh, with the cells as VASP had relaxed them. The ions' part of κ is VASP's, with Born charges from a finite field at one k-point. The spectrum is VASP's, of independent electrons on a 3×3×3 mesh, with the empty bands raised by HSE06's shift. Tauc's line is fitted where α is 30,000 to 200,000 per cm, and no gap is given where it ends well below the cells' lowest transitions. The index is at 633 nm, from our DFT code's ε∞, with that spectrum's dispersion.", "check_against_measurements": {"summary": "Against measurements on dense films and bulk glasses of oxides and oxynitrides, this method's mean error, and its root-mean-square error in a change, were: density 1% low and 5% (45 cases); Young's modulus 18% low and 21% (29 cases); index 1% high and 3% (34 cases); dielectric constant κ 3% low and 37% (76 cases); Tauc gap 13% low and 23% (31 cases, and 1 with no value). Over amorphous materials of all sorts, they were 1% high and 2% for 50 bond lengths, and 1% high and 13% for 53 coordination numbers. No formation energy or thermal conductivity was compared. Those cases had ε∞ from VASP's finite field at one k-point, so the index and κ with our DFT code's ε∞ haven't been compared with measurements.", "properties": {"density": {"bar": "met", "least_change_taken_as_resolved": "12%"}, "Young's modulus": {"bar": "missed, with an error in a change of 21% (23% among films), against a bar of 11% and 64% for predicting no change", "least_change_taken_as_resolved": "26%"}, "refractive index": {"bar": "missed, with an error in a change of 4.1% among films, against a bar of 3.5% and 19% for predicting no change", "least_change_taken_as_resolved": "7%"}, "dielectric constant κ": {"bar": "missed, with an error in a change of 37% (45% among films), against a bar of 15% and 90% for predicting no change", "least_change_taken_as_resolved": "57%"}, "mean bond length": {"bar": "missed, with an error in a change of 2.7% among films, against a bar of 2% and 22% for predicting no change", "least_change_taken_as_resolved": "4%"}, "mean coordination number": {"bar": "missed, with an error in a change of 13% (15% among films), against a bar of 10% and 69% for predicting no change", "least_change_taken_as_resolved": "17%"}}}, "atoms_in_the_cell": {"Ga": 2, "In": 24, "O": 56, "Zn": 17}, "density_g_per_cm3": 6.239, "youngs_modulus_gpa": 105.882, "mean_coordination": 4.86, "mean_bond_length_angstrom": 2.085, "formation_energy_ev_per_atom": -1.695, "static_dielectric_constant": 13.093, "refractive_index": 2.175, "bulk_modulus_gpa": 95.458, "shear_modulus_gpa": 40.255, "electronic_dielectric_constant": 4.383, "hse06_gap_between_levels_at_gamma_ev": 2.196, "failures": [], "structure_from_the_learned_potential": {"cubic_cell_side_angstrom": 10.975, "positions_angstrom": {"Ga": [[4.691, 8.977, 8.849], [0.335, 5.828, 3.866]], "In": [[10.366, 2.054, 9.895], [2.102, 2.967, 3.815], [2.724, 8.168, 1.975], [7.836, 4.889, 0.605], [5.171, 10.168, 0.697], [7.863, 9.874, 3.436], [10.343, 1.041, 3.823], [7.635, 1.77, 0.953], [0.727, 5.835, 10.128], [7.07, 0.656, 8.848], [1.737, 8.526, 8.064], [1.857, 0.678, 1.449], [10.466, 6.456, 6.69], [9.681, 10.335, 0.682], [1.572, 1.075, 6.977], [2.432, 5.223, 6.585], [4.852, 2.886, 1.007], [10.7, 3.968, 1.588], [7.297, 8.576, 6.548], [4.928, 4.622, 4.391], [8.305, 6.4, 3.903], [4.636, 2.34, 6.562], [2.54, 3.331, 9.669], [4.455, 6.441, 10.471]], "O": [[0.16, 7.288, 8.773], [9.256, 4.749, 6.967], [4.349, 6.795, 1.9], [0.729, 1.989, 5.243], [7.642, 6.538, 1.899], [0.722, 10.167, 7.162], [5.706, 1.037, 1.64], [9.602, 8.874, 2.244], [7.286, 8.13, 4.504], [3.435, 0.553, 5.89], [4.027, 6.225, 5.473], [1.602, 7.27, 6.429], [3.858, 4.439, 10.869], [9.725, 4.915, 3.207], [8.895, 8.75, 10.586], [3.016, 9.828, 8.915], [6.404, 5.446, 10.239], [6.511, 1.88, 7.325], [8.851, 2.22, 4.942], [6.99, 5.023, 4.753], [10.134, 7.136, 4.655], [6.287, 2.477, 10.307], [10.929, 2.155, 7.926], [9.951, 5.799, 0.383], [5.381, 9.204, 7.136], [3.165, 1.74, 0.051], [1.415, 4.754, 2.732], [5.374, 10.758, 9.625], [9.589, 10.24, 4.73], [6.596, 9.346, 1.89], [5.729, 2.64, 4.67], [9.321, 8.201, 7.109], [3.124, 9.957, 1.111], [1.888, 4.93, 8.526], [3.138, 1.998, 8.172], [0.541, 2.194, 2.427], [8.799, 0.577, 2.256], [6.867, 6.741, 7.371], [0.627, 4.915, 5.515], [0.729, 3.685, 10.661], [3.641, 9.163, 4.136], [8.609, 0.73, 10.247], [8.057, 10.583, 7.218], [6.353, 10.922, 4.619], [0.931, 10.51, 3.181], [5.352, 4.361, 7.394], [3.245, 3.6, 5.497], [1.417, 7.45, 3.43], [3.814, 7.214, 8.533], [9.135, 3.175, 0.338], [5.245, 8.342, 10.528], [3.977, 3.924, 2.671], [2.227, 6.694, 0.356], [0.33, 0.451, 10.964], [3.211, 1.288, 3.089], [6.951, 3.512, 2.027]], "Zn": [[2.785, 7.692, 4.938], [6.039, 7.577, 2.006], [4.788, 10.033, 5.515], [10.856, 8.872, 3.759], [9.389, 8.251, 8.954], [7.374, 4.998, 6.758], [7.581, 3.285, 3.928], [9.882, 10.106, 6.655], [5.02, 6.423, 7.22], [5.164, 1.158, 3.543], [2.544, 10.784, 4.229], [7.507, 1.048, 5.838], [10.276, 3.228, 6.244], [6.025, 3.92, 9.1], [2.97, 5.273, 1.651], [9.194, 7.458, 1.023], [3.563, 0.578, 9.499]]}}, "structure_relaxed_by_dft": {"cubic_cell_side_angstrom": 10.928, "positions_angstrom": {"Ga": [[4.661, 8.97, 8.769], [0.334, 5.776, 3.864]], "In": [[10.327, 2.073, 9.838], [2.111, 2.95, 3.788], [2.687, 8.18, 1.969], [7.783, 4.888, 0.608], [5.211, 10.075, 0.669], [7.86, 9.849, 3.391], [10.327, 1.016, 3.803], [7.611, 1.769, 0.935], [0.691, 5.844, 10.13], [7.064, 0.677, 8.8], [1.744, 8.457, 8.055], [1.878, 0.681, 1.422], [10.427, 6.399, 6.693], [9.675, 10.291, 0.654], [1.587, 1.031, 6.97], [2.445, 5.193, 6.568], [4.833, 2.88, 1.008], [10.642, 3.939, 1.577], [7.255, 8.523, 6.457], [4.925, 4.587, 4.376], [8.286, 6.307, 3.879], [4.626, 2.327, 6.534], [2.544, 3.375, 9.624], [4.512, 6.458, 10.488]], "O": [[0.121, 7.272, 8.753], [9.218, 4.699, 6.98], [4.33, 6.82, 1.939], [0.777, 1.921, 5.207], [7.501, 6.492, 1.945], [0.73, 10.084, 7.107], [5.701, 1.011, 1.603], [9.558, 8.837, 2.218], [7.134, 8.032, 4.38], [3.438, 0.533, 5.867], [4.022, 6.208, 5.429], [1.589, 7.222, 6.401], [3.868, 4.468, 10.83], [9.67, 4.796, 3.239], [8.787, 8.757, 10.513], [2.992, 9.846, 8.816], [6.404, 5.448, 10.149], [6.522, 1.924, 7.292], [8.857, 2.196, 4.922], [6.97, 4.973, 4.763], [10.067, 7.075, 4.646], [6.254, 2.476, 10.255], [10.893, 2.123, 7.875], [9.867, 5.814, 0.432], [5.332, 9.1, 7.042], [3.151, 1.788, 0.05], [1.405, 4.728, 2.711], [5.363, 10.738, 9.547], [9.545, 10.166, 4.701], [6.57, 9.261, 1.914], [5.726, 2.6, 4.646], [9.261, 8.141, 7.04], [3.14, 9.926, 1.041], [1.82, 4.936, 8.486], [3.13, 2.022, 8.13], [0.552, 2.171, 2.404], [8.791, 0.592, 2.235], [6.846, 6.716, 7.338], [0.63, 4.852, 5.509], [0.728, 3.69, 10.622], [3.634, 9.113, 4.061], [8.596, 0.73, 10.193], [8.001, 10.515, 7.179], [6.355, 10.849, 4.6], [0.943, 10.425, 3.124], [5.291, 4.362, 7.344], [3.241, 3.581, 5.469], [1.398, 7.404, 3.42], [3.752, 7.196, 8.512], [9.088, 3.176, 0.312], [5.291, 8.331, 10.403], [3.958, 3.909, 2.663], [2.21, 6.718, 0.37], [0.359, 0.463, 10.885], [3.221, 1.272, 3.06], [6.909, 3.497, 2.024]], "Zn": [[2.767, 7.658, 4.912], [5.945, 7.593, 2.567], [4.765, 9.992, 5.459], [10.812, 8.795, 3.741], [9.274, 8.196, 8.892], [7.334, 4.949, 6.766], [7.587, 3.258, 3.902], [9.838, 10.05, 6.636], [4.987, 6.443, 7.196], [5.172, 1.129, 3.503], [2.521, 10.745, 4.214], [7.487, 1.059, 5.803], [10.255, 3.197, 6.205], [5.982, 3.914, 9.046], [2.964, 5.295, 1.668], [8.952, 7.465, 1.008], [3.562, 0.609, 9.482]]}}, "run_times": ["r²SCAN response to a field in our DFT code, 4 runs (97 to 99 atoms): 29 to 31 s each on one H100."]}